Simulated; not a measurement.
{"formula": "NaIn2PuI6", "space_group": "R3", "property": "band gap", "method": {"name": "HSE06, without phonons or spin–orbit coupling", "program": "dft", "known_error": "We have no test on such magnets, and in our tests on four magnetic dioxides of actinides HSE06 missed the measured gap by 0.3 eV on average."}, "notes": ["The least direct gap is taken within one spin.", "Spin–orbit coupling, which is left out, splits a partly filled f shell, and may change this gap markedly.", "Coordinates of k are in the reciprocal axes of the conventional cell.", "The remaining notes are on the crystal's structure and ground state.", "A partly filled 5f shell has several states in r²SCAN, and a calculation can end in one that is up to 0.1 eV per atom above the lowest, with another gap and another ranking of the magnetic orders.", "r²SCAN puts the filled 5f levels of plutonium too high and the empty ones too low, so the real gap may be much wider than r²SCAN's, as it was by 1.5 to 2 eV in our tests of three dioxides.", "r²SCAN+rVV10 can choose the wrong magnetic order, or give one to a crystal that really has none."], "caution": "The crystal's structure or ground state is in some doubt; see the notes after the results.", "values": {"band_gap_eV": 2.19, "gap_type": "indirect", "valence_top_at": "Γ", "conduction_bottom_at": "zone-boundary point k = (0.5, 0, 0.5)", "least_direct_gap_eV": 2.29, "least_direct_gap_at": "Γ", "band_gap_with_spin_orbit_eV": null}, "structure": {"cell": {"a": 8.436, "c": 20.655}, "sites": [["Na", "3a", 0, 0, 0], ["In", "3a", 0, 0, 0.2072], ["In", "3a", 0, 0, 0.7155], ["Pu", "3a", 0, 0, 0.5057], ["I", "9b", 0.0216, 0.6235, 0.2632], ["I", "9b", 0.0628, 0.3288, 0.0935]], "relaxed_in": "r²SCAN+rVV10", "starting_structure": "a calculated one from the Alexandria database"}, "ground_state": {"method": "r²SCAN+rVV10", "program": "dft", "energy_above_hull_meV_per_atom": 45, "band_gap_eV": 0.95, "band_gap_with_spin_orbit_eV": 0.85, "magnetic_order": "ferromagnetic", "kind_of_order_is_decided_in_this_method": false}, "notes_on_the_results": {"notes": ["Both edges belong to the majority spin.", "HSE06 with spin–orbit coupling isn't set up here for magnets. The change that the coupling makes in r²SCAN+rVV10 would leave a gap of 2.09 eV, but what it does to this partly filled shell there needn't hold in HSE06.", "The remaining notes are on the crystal's structure and ground state.", "The ground state's moments on plutonium are the spins alone, without the orbital moments that spin–orbit coupling brings. The real moments on plutonium, and their order, may be quite different, or they may vanish.", "The magnetic order is undecided, since the lowest states are too close to rank with confidence.", "A distortion to a lower symmetry strains the crystal by up to 0.3% and shifts atoms by up to 0.01 Å, which is averaged out in the structure that is given."]}, "run_times": {"this_property": ["HSE06 single point with band energies, 2 runs (10 atoms, 3×3×3 k-mesh, bands at 7 k-points, spin-polarised): 8.9 to 11 min each on 32 vCPUs (Intel Xeon).", "PBEsol+U single point, 3 runs (10 atoms, 8 k-points, spin-polarised): 39 s to 3.8 min each on 4 vCPUs (Intel Xeon), summing to 6.7 min.", "PBEsol+U search for the lowest filling of the orbitals (10 atoms, 8 k-points, spin-polarised, light settings): 7.0 min on 4 vCPUs (Intel Xeon).", "Together these used 12 vCPU-hours."]}}